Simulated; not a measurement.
{"formula": "V3B2", "space_group": "P4/mbm", "property": "dilute substitutional solute", "of": {"solute": "Fe"}, "method": {"name": "r²SCAN supercell, relaxed in a fixed cell and corrected for its strain", "program": "dft", "known_error": "In pure non-magnetic metals, plain r²SCAN missed 22 measured heats of solution by 0.13 eV on average and up to 0.5, 32 changes of volume by 0.6 Å³ and up to 3.8, with transition metals' the worst, and 18 bindings with a vacancy by 0.07 eV and up to 0.2, and all three heats at saturation were 0.3 to 0.7 eV too high; no compound was checked."}, "notes": ["One atom of Fe took the place of one of V or B in a supercell of 80 atoms that repeats every 10.1 Å, and the atoms were relaxed in the fixed cell. Each of three unlike sites was calculated.", "An element's sites are numbered in the order in which the structure lists them."], "caution": "Some of these results are doubtful; see the notes after them.", "structure": {"cell": {"a": 5.701, "c": 3.007}, "sites": [["V", "2a", 0, 0, 0], ["V", "4h", 0.1783, 0.6783, 0.5], ["B", "4g", 0.3892, 0.8892, 0]], "relaxed_in": "r²SCAN", "starting_structure": "a measured one from the Crystallography Open Database"}, "values": {"replaces": "V", "site": ["V", "2a", 0, 0, 0], "heat_of_solution_from_its_element_eV": 0.34, "chemical_potential_of_the_replaced_atom_for_that_heat_from_its_element_eV": -0.31, "heat_of_solution_at_saturation_eV": 0.39, "change_of_volume_Å3_per_solute_atom": -2.2, "solute_moment_μB": 2.0}, "ground_state": {"method": "r²SCAN", "program": "dft", "energy_above_hull_meV_per_atom": 0, "magnetic_order": "none"}, "notes_on_the_results": {"notes": ["Its heat of solution on V1 is 0.34 eV, counted from ferromagnetic bcc Fe (space group Im-3m). That is for the growth of the host that favours the solute most, with a chemical potential, counted from the element at 0 K, of −0.31 eV for V, in equilibrium with solid VB from the Materials Project. The heat would be 1.41 eV on V2 and 2.53 eV on B, in the growth that favours each. So those differences needn't be site preferences. The Fe prefers the site of V1 to that of B by 2.66 eV where the host is grown poorest in V, and the site of V1 to that of B by 1.88 eV where it is poorest in B. At saturation the heat on V1 is 0.39 eV, with chemical potentials, counted from the elements at 0 K, of −0.05 eV for Fe and −0.31 eV for V, in equilibrium with solid VB from the Materials Project and solid VFe₃ from our own calculations. That heat depends on how stable solid VFe₃ really is, for which only a predicted structure was used. The higher the heat at saturation, the less dissolves. r²SCAN puts the magnetic metal Fe too low in energy beside many of its compounds, so a heat that is counted from it may be some tenths of an eV too high, above all where the solute loses its moment.", "With the Fe on V1, relaxing moves the nearest atoms: 4 B by 0.01 Å inwards; 8 V by under 0.01 Å. The Fe stays on the site, and as nearest neighbours has 4 B at 2.29 Å and 8 V at 2.58 Å. By the cell's stress and the host's bulk modulus, each atom of Fe would shrink the crystal by 2.2 Å³, or 22% of a mean atom's volume. The Fe has a moment of 2.04 μB. A real solute's may fluctuate or be screened, which this calculation can't show, and its size and heat depend on it. The cell has a net moment of 1.61 μB, along the solute's.", "On V2 the Fe would change the volume by −1.7 Å³, has a moment of 1.86 μB, and has 6 B at 2.23 to 2.29 Å and 4 V at 2.58 Å. On B it would change the volume by +8.4 Å³, has a moment of 1.26 μB, and has 1 B at 2.03 Å and 5 V at 2.18 to 2.31 Å.", "No site between the atoms was calculated. Each cell was relaxed again after the Fe had been pushed 0.3 Å off its place, so that no symmetry could hold it. That lowered the cell's energy by 0.04 eV for the lone Fe on B, and the results above are for that form. A lower form may still have been missed. Zero-point motion and the entropy of vibrations are left out."]}, "run_times": {"this_property": ["Choice of a supercell: 3 s on 16 vCPUs (AMD EPYC).", "r²SCAN single point, 3 runs (10 atoms, 1,536 k-points): 16 to 19 s each on 4 vCPUs (AMD EPYC), summing to 54 s.", "r²SCAN single point, 8 runs (80 atoms, spin-polarised): from 35 s (3×3×3 k-mesh) to 14 min (192 k-points) on 16 vCPUs (AMD EPYC), summing to 33 min.", "r²SCAN relaxation in a fixed cell, 13 runs (80 atoms, 3×3×3 k-mesh): from 18 s (4 steps) to 5.8 min (spin-polarised, 7 steps) on 16 vCPUs (AMD EPYC), summing to 21 min.", "Together these used 14 vCPU-hours.", "Its runs, timed or not, include those on the perfect crystal, but not any shared ones behind its elements' energies and its competing phases."]}}